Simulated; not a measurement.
{"material": "amorphous In₆₈Mg₁₈Al₁₄ oxide", "nominal_atomic_percent": {"Al": 5.81, "In": 28.22, "Mg": 7.47, "O": 58.51}, "how_its_cells_were_made": "The learned potential PET-MAD-S 1.6 cooled 6 melts of about 100 atoms (starting temperature 3000 to 3500 K) at 67 to 200 K/ps, with its pressure corrected to DFT's, to 45% of their starting temperature, and then to 300 K in a few ps. VASP, in r²SCAN+rVV10 without spin, then relaxed each glass's atoms and volume at 0 K. Springs kept the hot anions from pairing. So fast a quench leaves more disorder than a real glass has, and the composition may really crystallise or unmix.", "cell": "Number 3 of 6. One cell's values scatter about the glass's.", "atoms_in_the_cell": {"Al": 6, "In": 28, "Mg": 7, "O": 58}, "structure": {"method": "A learned potential's quench, last relaxed in r²SCAN+rVV10 by our DFT code.", "cubic_cell_side_angstrom": 10.7, "positions_angstrom": {"Al": [[6.54, 9.23, 4.4], [0.84, 8.11, 7.89], [7.59, 6.38, 5.16], [1.9, 3.82, 5.13], [9.12, 0.74, 3.95], [9.24, 0.22, 8.71]], "In": [[4.01, 9.58, 7.29], [6.08, 3.93, 7.18], [2.13, 6.33, 2.55], [1.39, 10.54, 10.01], [9.19, 3.27, 6.15], [0.8, 2.87, 8.33], [4.45, 0.85, 4.57], [3.54, 8.02, 10.16], [9.41, 8.61, 10.68], [6.69, 0.91, 6.82], [5.38, 6.58, 2.23], [6.72, 1.17, 1.8], [4.13, 3.63, 2.89], [4.39, 6.46, 5.04], [8.41, 3.38, 9.49], [8.34, 5.58, 1.41], [8.99, 6.25, 8.52], [0.83, 0.07, 6.32], [0.72, 5.84, 10.59], [9.69, 1.2, 0.91], [4.89, 4.44, 10.51], [4.25, 9.56, 1.95], [0.37, 6.49, 5.58], [3.04, 5.15, 7.99], [6.03, 6.87, 8.35], [9.76, 8.52, 3.44], [1.35, 1.0, 2.91], [4.23, 1.17, 10.04]], "Mg": [[2.04, 3.36, 0.68], [3.65, 1.99, 7.34], [2.4, 8.77, 4.55], [8.56, 8.74, 6.5], [6.54, 9.3, 10.16], [6.97, 3.55, 4.06], [10.27, 3.96, 3.12]], "O": [[10.7, 10.48, 4.2], [9.83, 4.28, 7.92], [3.69, 5.18, 1.58], [8.12, 1.88, 4.91], [0.18, 4.32, 5.01], [7.97, 2.49, 0.63], [0.87, 4.72, 1.78], [8.46, 0.22, 2.38], [3.97, 2.73, 0.77], [10.21, 2.02, 3.07], [5.43, 5.01, 3.82], [7.24, 7.27, 6.66], [0.95, 7.58, 3.77], [9.42, 5.09, 10.43], [5.77, 10.23, 3.17], [3.74, 7.67, 3.14], [2.0, 7.27, 0.68], [5.63, 2.24, 3.23], [2.62, 5.32, 4.51], [5.21, 2.34, 5.98], [4.57, 3.4, 8.7], [1.14, 8.8, 6.17], [8.28, 9.58, 4.64], [6.46, 7.44, 4.1], [0.03, 1.89, 6.61], [7.52, 4.65, 5.67], [5.3, 8.12, 0.82], [4.96, 0.63, 8.16], [4.22, 6.14, 9.46], [0.04, 9.98, 0.84], [10.7, 7.43, 9.49], [9.91, 7.51, 7.14], [0.04, 10.01, 8.39], [1.56, 6.43, 7.35], [9.92, 1.75, 9.41], [8.34, 10.35, 10.13], [2.35, 8.89, 8.64], [1.76, 4.29, 9.63], [1.17, 1.65, 0.92], [3.19, 10.11, 0.24], [7.1, 5.03, 8.76], [2.95, 0.46, 6.15], [2.54, 2.62, 3.92], [2.95, 10.45, 3.4], [9.18, 6.86, 4.64], [5.72, 10.11, 5.73], [5.68, 0.15, 0.42], [5.18, 8.68, 8.81], [7.76, 7.67, 9.6], [8.32, 10.47, 7.33], [3.79, 8.21, 5.8], [7.64, 2.55, 7.7], [4.84, 5.61, 6.89], [9.06, 7.54, 1.73], [2.31, 1.43, 8.91], [8.42, 4.45, 3.06], [2.37, 3.5, 6.8], [6.38, 5.27, 0.97]]}}, "density": {"method": "The volume that VASP's r²SCAN+rVV10 gave after the learned potential's quench.", "known_error": "It was 4% from the measured density (root mean square) in 45 oxide glasses and dense films.", "g_per_cm3": 6.06}, "thermal_conductivity": {"method": "Calculated by the harmonic theory of Allen and Feldman, in r²SCAN+rVV10 without spin, by our plane-wave PAW DFT code. That relaxed the cell's atoms again at its volume, to 0.003 eV/Å, and found its force constants by perturbation theory, at 500 eV and Γ. They were interpolated to 4×4×4 wavevectors, with the long-ranged forces of the Born charges. A mode's diffusivity sums its couplings to the others by the heat flux, and we gave that sum's delta function a Gaussian's standard deviation of 1.1 meV, which is four spacings of the lower half of the modes. The modes have Bose–Einstein statistics, and the structure is frozen at every temperature. Anharmonicity, the long free paths of sound waves, any electrons' heat and a film's interfaces are left out.", "known_error": "It usually reads low, and it failed its check on films. For about 55 bulk oxide glasses at room temperature, it gave a median 0.8 of the measured value, and 0.65 to 1.1 for eight in ten. About a quarter of those were measured as diffusivities, which we multiplied by our own heat capacities. For 19 oxide and nitride films the median was 0.8 too, but that range was 0.5 to 1.6, and it predicted the changes between one laboratory's films no better than assuming none. In–Zn and In–Ga–Zn oxides read 0.45 to 0.75, and no oxide of Hf or Zr could be checked. Other temperatures are nearly unchecked, and the cold values can be much lower still, as Si₃N₄'s was at 100 K.", "cautions": ["Some of these results are doubtful; see the notes after them."], "at_300_k_w_per_m_k": 0.854, "along_x_y_and_z_at_300_k_w_per_m_k": [0.831, 0.885, 0.846], "by_temperature_w_per_m_k": {"100 K": 0.442, "150 K": 0.603, "200 K": 0.718, "250 K": 0.798, "300 K": 0.854, "400 K": 0.921, "500 K": 0.958, "600 K": 0.98}, "notes_on_the_results": {"cautions": ["In this cell, the Bragg reflections are near or over our limit for a glass, so there may be some crystalline order."]}}, "dielectric_response": {"method": "Perturbation theory in r²SCAN+rVV10 by our DFT code, on a shifted 2×2×2 mesh, with the ions' part from the harmonic modes at Γ. One soft mode can dominate that part in a cell.", "known_error": "These weren't themselves checked against measurements. In 356 oxide cells both constants were a median 2% above those of a method in VASP, whose static constant erred by about 25% against measured oxides. That one was 1.6 to 1.8 times too high for five of nine films with much La or Zr, and only 0.4 to 0.6 of the four highest measured constants, those of Nb₂O₅, SrTa₂O₆, LaLuO₃ and a bismuth borate.", "electronic_dielectric_constant": 4.06, "static_dielectric_constant": 21.6, "mean_born_charges_e": {"Al": 2.84, "In": 3.22, "Mg": 2.07, "O": -2.1}}, "notes_on_the_results": {"remarks": ["1 of the 6 melts showed Bragg peaks at first, and ended amorphous only when cooled again, faster."]}, "run_times": ["r²SCAN+rVV10 relaxation, perturbation theory with a field and Allen–Feldman sums in our DFT code (99 atoms): 467 s on 16 vCPUs (AMD EPYC)."]}